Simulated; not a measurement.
{"formula": "RbPSe6", "space_group": "Pca2_1", "property": "relaxed structure and ground state", "method": {"name": "PBE", "program": "dft", "in_general": "The crystal is relaxed with density functional theory in a plane-wave PAW code, using PBE, a GGA functional, with spin. DFT starts from a learned potential's guess (PET-MAD or PET-OMat) where that lies near the starting structure, and from the starting structure too where the guess goes far. A few collinear magnetic orders are tried wherever a moment survives, and the relaxation keeps the starting symmetry unless such an order lowers it. All this is at 0 K, for perfectly ordered crystals, without zero-point energy, spin–orbit coupling, a Hubbard U or long-range dispersion forces."}, "values": {"volume_Å3_per_atom": 32.22, "density_g_per_cm3": 3.8, "formation_energy_eV_per_atom": -0.355, "band_gap_eV": 1.88, "least_direct_gap_eV": 1.88, "magnetic_order": "none"}, "structure": {"cell": {"a": 12.437, "b": 7.069, "c": 11.728}, "sites": [["Rb", "4a", 0.1257, 0.1848, 0], ["P", "4a", 0.1702, 0.7938, 0.319], ["Se", "4a", 0.0934, 0.6916, 0.1479], ["Se", "4a", 0.091, 0.2654, 0.6893], ["Se", "4a", 0.1247, 0.086, 0.3505], ["Se", "4a", 0.1301, 0.9513, 0.6121], ["Se", "4a", 0.1463, 0.592, 0.4572], ["Se", "4a", 0.1505, 0.7596, 0.7813]], "relaxed_in": "PBE", "starting_structure": "a measured one from the Crystallography Open Database", "before_relaxation": {"space_group": "Pca2_1", "cell": {"a": 11.776, "b": 6.858, "c": 11.46}, "sites": [["Rb", "4a", 0.1322, 0.19, 0], ["P", "4a", 0.166, 0.7753, 0.3067], ["Se", "4a", 0.0851, 0.679, 0.1334], ["Se", "4a", 0.103, 0.256, 0.6888], ["Se", "4a", 0.126, 0.0779, 0.3351], ["Se", "4a", 0.1291, 0.9362, 0.6114], ["Se", "4a", 0.1344, 0.5654, 0.4426], ["Se", "4a", 0.1461, 0.7378, 0.7781]]}}, "measured": ["Measured at an unlisted temperature: a = 11.776 Å, b = 6.858 Å and c = 11.460 Å (Chung et al., Inorganic Chemistry, 2004; COD 4310931). The relaxed volume is 11.4% larger. In the measured cell, the relaxed fractional coordinates put every atom within 0.25 Å of its measured place."], "notes_on_the_results": {"notes": ["Relaxed RbPSe₆: space group Pca2_1, 32 atoms in the primitive cell, 32.22 Å³ per atom, 3.80 g/cm³", "Neighbours: Rb has 12 Se at 3.57 to 4.20 Å [4 more Se at 4.72 to 4.84 Å]. P has 4 Se at 2.17 to 2.34 Å. Se1 has 1 P at 2.34 Å, 1 Se at 2.36 Å (P–Se–Se 100°) and 2 Rb at 3.92 and 4.00 Å. Se2 has 2 Se at 2.36 and 2.45 Å (104° apart) and 2 Rb at 3.71 and 4.20 Å. Se3 has 1 P at 2.17 Å and 3 Rb (1 at 3.63, 1 at 4.05 and 1 at 4.17 Å). Se4 has 2 Se at 2.42 and 2.45 Å (103° apart) and 2 Rb at 3.57 and 3.70 Å. Se5 has 1 P at 2.18 Å and 2 Rb at 3.77 and 4.07 Å. Se6 has 1 P at 2.29 Å, 1 Se at 2.42 Å (P–Se–Se 102°) and 1 Rb at 3.96 Å. The shortest Rb–P distance is 4.25 Å.", "Formation energy: −0.355 eV per atom, from bcc Rb (space group Im-3m), black P (space group Cmce; measured enthalpies usually start from red P or else from white P, which lies higher) and trigonal Se (space group P3_121).", "Magnetism: no moments survive from a start with parallel spins.", "Band gap (PBE): 1.88 eV, direct, at a point near k = (0.39, 0.09, 0). Here k is in the reciprocal axes of the conventional cell."]}, "run_times": {"this_calculation": ["The learned potential PET-MAD, first guess at the structure, which DFT may not use (32 atoms): 13 s on 4 vCPUs (AMD EPYC).", "PBE single point (32 atoms, 12 k-points, spin-polarised): 48 s on 4 vCPUs (AMD EPYC).", "PBE relaxation, 2 runs (32 atoms): 32 s (54 k-points, 2 steps) and 97 s (12 k-points, 14 steps) on 16 vCPUs (AMD EPYC).", "PBE single point with band energies, 5 runs (32 atoms, 8 k-points): from 20 s (bands at 15 k-points) to 55 s (bands at 23 k-points) on 16 vCPUs, summing to 3.0 min.", "Together these used 86 vCPU-minutes."]}}